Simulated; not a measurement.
{"formula": "Hf3C2N", "space_group": "Immm", "property": "electron–phonon coupling and superconductivity", "method": {"name": "Harmonic phonons and their coupling to the electrons by linear response in r²SCAN, without spin–orbit coupling, and then the isotropic Eliashberg equations, with an assumed μ* of 0.13, the conventional value (arXiv:cond-mat/9604124), which we take at the phonons' root mean square energy", "program": "dft", "known_error": "In our tests on 39 superconductors it gave 0.3 to 5.5 times the measured transition temperature, and typically 1.3 times, on 20 its λ was typically 1.5 times the value inferred from experiment, and a few metals that hardly superconduct, or don't, got transitions of up to 12 K."}, "notes": ["The mesh of phonons stands for a supercell 11 Å wide. The electrons' smearing of 0.4 eV, with which the phonons were calculated, can hide a weak charge-density wave. For the sums over the Fermi surface, the phonons and their coupling were interpolated onto a much denser mesh.", "A transition temperature of zero means that none was found down to 0.1 K.", "Our own script gets the gap at 0 K, which is Δ and not 2Δ, from the isotropic transition by Mitrović's fit, the coherence length from that gap, and the penetration depth from λ and the plasma energy, as means over directions for a crystal without defects."], "caution": "Some of these results are doubtful; see the notes after them.", "values": {"electron_phonon_coupling_lambda": 0.36, "lambda_by_the_element_that_moves": {"Hf": 0.18, "C": 0.12, "N": 0.06}, "three_lowest_branches_share_of_lambda_percent": 17, "most_strongly_coupled_share_of_the_zone_that_gives_half_of_lambda_percent": 40, "superconducting_temperature_K": 0.23, "superconducting_temperature_at_other_mu_star_K": {"0.10": 0.71, "0.16": 0}, "superconducting_temperature_anisotropic_K": 0.24, "superconducting_temperature_by_mcmillans_formula_K": 0.3, "superconducting_temperature_by_allen_and_dynes_formula_K": 0.3, "superconducting_gap_meV": 0.035, "london_penetration_depth_nm": 39, "coherence_length_nm": 4200, "sommerfeld_coefficient_with_phonon_enhancement_mJ_per_K2_per_mol_of_formula_units": 3.4, "states_of_both_spins_at_fermi_level_per_eV_per_atom": 0.18, "plasma_energy_eV": 5.8, "root_mean_square_fermi_speed_1e6_m_per_s": 0.95, "coupling_weighted_logarithmic_mean_phonon_energy_meV": 35, "coupling_weighted_root_mean_square_phonon_energy_meV": 50, "lambda_times_mean_square_phonon_energy_meV2": 920, "phonon_energy_below_which_half_of_lambda_lies_meV": 28, "highest_phonon_energy_meV": 86}, "structure": {"cell": {"a": 3.257, "b": 4.599, "c": 9.773}, "sites": [["Hf", "2a", 0, 0, 0], ["Hf", "4i", 0, 0, 0.3316], ["C", "4j", 0.5, 0, 0.167], ["N", "2d", 0.5, 0, 0.5]], "relaxed_in": "r²SCAN", "starting_structure": "a calculated one from the Alexandria database"}, "ground_state": {"method": "r²SCAN", "program": "dft", "energy_above_hull_meV_per_atom": 0, "magnetic_order": "none"}, "notes_on_the_results": {"notes": ["The anisotropic transition temperature is from equations that let the gap vary over the Fermi surface, and follow the density of states away from the Fermi level. At a quarter of that temperature, the middle 90% of the states at the Fermi level have gaps of 0.031 to 0.042 meV, a spread of 31% of their mean. With a transition under 1 K, that spread is unsure, and isn't among the values.", "With an eighth of the points on the mesh for the Fermi surface, λ comes out within 1%, and the transition within 0.1 K. The full mesh's density of states is within 3% of the converged one. The phonons' own mesh wasn't refined. At q = (0, 0.5, 0.5) and q = (0.5, 0, 0.5) in the reciprocal axes of the cell that is given, where a distortion would double the primitive cell, the phonons are merely interpolated, so an instability there could be missed."]}, "run_times": {"this_property": ["r²SCAN single point, 2 runs (6 atoms): 5 s (128 k-points) and 13 s (1,125 k-points) on 4 vCPUs (Intel Xeon).", "r²SCAN relaxation (6 atoms, 540 k-points, 4 steps): 14 s on 4 vCPUs (Intel Xeon).", "r²SCAN DFPT electron–phonon coupling with its ground state, Boltzmann resistivity and Eliashberg equations (6 atoms, 432 k-points, 16-point q-mesh, 8,192-point fine k- and q-mesh): 88 min on 60 vCPUs (Intel Xeon).", "Together these used 88 vCPU-hours."]}}